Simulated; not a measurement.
{"material": "amorphous Si₆₂Y₂₇Ta₁₁ oxide", "family": "silicate, aluminate and oxynitride glasses", "design": {"Al": 0, "Mg": 0, "Sr": 0, "La": 0, "Y": 27, "Sc": 0, "Ta": 11, "Ti": 0, "nitrogen": 0}, "nominal_atomic_percent": {"Si": 21.23, "Y": 9.25, "Ta": 3.77, "O": 65.75}, "method": "A learned potential (a NEP fitted to r²SCAN) cooled 16 melts of about 400 atoms from 3863 K at 7 K/ps in LAMMPS. Anions were kept from pairing in the melts, and any percentage of N in the name is of the anions. The densities and neighbours are the potential's, at 300 K, over the 16 that stayed amorphous. The mean coordination counts the anions around a cation, which lie within 2.1 Å of Si, 2.6 Å of Ta and 3 Å of Y. The neighbours are counted in the same way. The rest are means over small cells, which the potential quenched faster. r²SCAN in the DFT code relaxed the atoms without spin, in a cell whose volume the potential had set, and HSE06 was run on the result. A gap lies between a cell's highest filled and lowest empty levels at Γ, so tail and defect states count. The formation energy is from the elements' crystals and O₂ and N₂ molecules, with no correction. The quench is many orders of magnitude faster than any real melt's, and the glass has no hydrogen or pores, so a deposited film may be denser or lighter. This composition may crystallise or unmix when it is really melted.", "check_against_measurements": {"summary": "This method's density was compared with 56 measurements on bulk silicate, aluminate and oxynitride glasses, of which 23 were new after the potential's last refit. It was 4% low on average and 11% low at worst, in the only glass with Ta, and a change between two glasses was off by 3.7% (root mean square). Only one glass had Ti, and every one with nitrogen also had Mg, Sr, Sc, Y or La. The number density is the same quantity over the known mean mass, so it has the same errors. No deposited film was compared, and nor was any gap, formation energy or coordination number.", "properties": {"density": {"bar": "met", "least_change_taken_as_resolved": "8%"}, "number density": {"bar": "met", "least_change_taken_as_resolved": "8%"}}}, "density_g_per_cm3": {"mean": 3.65, "standard_error": 0.012}, "atoms_per_nm3": {"mean": 69.793, "standard_error": 0.221}, "mean_coordination": {"mean": 4.808, "standard_error": 0.009}, "formation_energy_ev_per_atom": {"mean": -3.135, "standard_error": 0.003}, "r2scan_gap_ev": {"mean": 4.171, "standard_error": 0.09}, "hse06_gap_ev": {"mean": 5.312, "standard_error": 0.09}, "each_glass_density_g_per_cm3": [3.575, 3.724, 3.687, 3.593, 3.645, 3.587, 3.672, 3.714, 3.621, 3.612, 3.682, 3.645, 3.609, 3.67, 3.675, 3.695], "neighbours": {"Si": {"O": {"number": 4.002, "distance_angstrom": 1.63}}, "Ta": {"O": {"number": 5.425, "distance_angstrom": 1.979}}, "Y": {"O": {"number": 6.41, "distance_angstrom": 2.366}}}, "small_cells": {"asked": 6, "relaxed": 6, "with_hse06": 6, "whose_relaxation_ended_early": 0, "with_crystalline_order": 0}, "run_times": ["a learned potential's quench at 7 K/ps in LAMMPS, 4 melts to a run, 4 runs (400 atoms): 3,804 to 3,851 s each on 4 vCPUs (AMD EPYC).", "a learned potential's quench of 6 small cells in LAMMPS (79 atoms): 240 s on 4 vCPUs (AMD EPYC).", "r²SCAN relaxation, 6 runs (76 to 79 atoms): 45 to 86 s each on 16 vCPUs (AMD EPYC, Intel Xeon).", "r²SCAN single point, 6 runs (76 to 79 atoms): 6 to 10 s each on 16 vCPUs (AMD EPYC, Intel Xeon).", "HSE06 single point, 6 runs (76 to 79 atoms): 13 to 40 s each on 16 vCPUs (AMD EPYC, Intel Xeon)."]}